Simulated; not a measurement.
{"formula": "Sc2NbCo5Si2", "space_group": "P4/mbm", "property": "Bader charges", "method": {"name": "r²SCAN, with Bader's analysis of the density", "program": "our DFT code", "known_error": "In our tests on over 100 crystals, our DFT code's and VASP's mean charges of an element differed by 0.01 e in the median, and by about 0.3 e at most, in perchlorates, where our DFT code's match a calculation with all the electrons."}, "notes": ["Sites are numbered by element in the order of the structure's list, and are given only where an element's atoms differ by 0.05 e or more.", "A Bader charge is not an oxidation state: in a salt it's usually smaller, and in an alloy it also counts how the atoms share the space.", "Our own script averages the atoms' charges, and gives any maximum of the density on a bond between two like atoms of a non-metal or metalloid to those atoms.", "Electrons between the atoms, as in an electride, count as an atom's unless the density has a maximum there.", "The remaining notes are on the crystal's structure and ground state.", "r²SCAN puts the magnetic metals Cr, Fe and Co too low in energy beside many of their compounds, so one that has been made can seem unstable, most of all where that element is among its competing phases.", "r²SCAN can give a metal moments that are too large, or that the real one lacks, and can choose the wrong order."], "caution": "The crystal's structure or ground state is in some doubt; see the notes after the results.", "values": {"mean_charges_e": {"Sc": 1.6, "Nb": 1.03, "Co": -0.81, "Si": -0.09}, "charges_of_unlike_sites_e": {"Co1": -0.9, "Co2": -0.79}, "mean_basin_volumes_Å3": {"Sc": 10.3, "Nb": 14.5, "Co": 15.1, "Si": 12.8}}, "structure": {"cell": {"a": 9.253, "c": 3.187}, "sites": [["Sc", "4g", 0.1747, 0.6747, 0], ["Nb", "2a", 0, 0, 0], ["Co", "2c", 0, 0.5, 0.5], ["Co", "8j", 0.0623, 0.2105, 0.5], ["Si", "4g", 0.3784, 0.8784, 0]], "relaxed_in": "r²SCAN", "starting_structure": "a calculated one from the Alexandria database"}, "ground_state": {"method": "r²SCAN", "program": "our DFT code", "energy_above_hull_meV_per_atom": 82, "magnetic_order": "ferromagnetic", "kind_of_order_is_decided_in_this_method": false}, "notes_on_the_results": {"notes": ["The remaining notes are on the crystal's structure and ground state.", "The magnetic order is undecided, since the lowest states are too close to rank with confidence."]}, "run_times": {"this_property": ["Our DFT code, r²SCAN single point with Bader charges (20 atoms, 324 k-points, spin-polarised): 2.6 min on 16 vCPUs (Intel Xeon)."]}}